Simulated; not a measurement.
{"formula": "La2Ni2Ge3", "space_group": "Cmcm", "property": "Bader charges", "method": {"name": "r²SCAN, with Bader's analysis of the density", "program": "our DFT code", "known_error": "In our tests on over 100 crystals, our DFT code's and VASP's mean charges of an element differed by 0.01 e in the median, and by about 0.3 e at most, in perchlorates, where our DFT code's match a calculation with all the electrons."}, "notes": ["Sites are numbered by element in the order of the structure's list, and are given only where an element's atoms differ by 0.05 e or more.", "A Bader charge is not an oxidation state: in a salt it's usually smaller, and in an alloy it also counts how the atoms share the space.", "Our own script averages the atoms' charges, and gives any maximum of the density on a bond between two like atoms of a non-metal or metalloid to those atoms.", "Electrons between the atoms, as in an electride, count as an atom's unless the density has a maximum there."], "structure": {"cell": {"a": 4.366, "b": 18.402, "c": 6.858}, "sites": [["La", "4c", 0, 0.0529, 0.25], ["La", "4c", 0, 0.8387, 0.25], ["Ni", "8f", 0, 0.3008, 0.5556], ["Ge", "4c", 0, 0.2224, 0.25], ["Ge", "8f", 0, 0.4346, 0.0644]], "relaxed_in": "r²SCAN", "starting_structure": "a calculated one from the Alexandria database"}, "values": {"mean_charges_e": {"La": 1.41, "Ni": -0.26, "Ge": -0.77}, "charges_of_unlike_sites_e": {"Ge1": -0.54, "Ge2": -0.88}, "mean_basin_volumes_Å3": {"La": 21.3, "Ni": 15.0, "Ge": 21.7}}, "ground_state": {"method": "r²SCAN", "program": "our DFT code", "energy_above_hull_meV_per_atom": 114, "magnetic_order": "none"}, "run_times": {"this_property": ["Our DFT code, r²SCAN single point with Bader charges (14 atoms, 360 k-points): 39 s on 16 vCPUs (Intel Xeon)."]}}